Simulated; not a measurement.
{"formula": "NiWO4", "space_group": "P2/c", "property": "the electronic and static permittivities, Born charges and optical vibrations at Γ", "method": {"name": "the dielectric response, starting from the crystal as relaxed in r²SCAN+D4", "program": "our DFT code", "run_in": "PBEsol+U", "as_run": ["Perturbation theory here doesn't take r²SCAN+D4 with spin, so the crystal was relaxed again in PBEsol+U, with a U of 6.2 eV on Ni and 6.2 eV on W. Its cell is then 1.9% larger, and its gap on the k-mesh is 3.08 eV."], "in_general": "Perturbation theory gives the electronic permittivity and Born charges, without dispersion corrections. Where it can't take the ground state's functional, the crystal is relaxed in another. Harmonic vibrations give the ions' part. Against measurements, r²SCAN's electronic permittivity was typically 5% off (HSE06's 2%), at worst 31% high or 66% low, and the top frequency 3%. Across 120 crystals, r²SCAN's static permittivity was typically 4% off below 20, and 21% above. Our DFT code gives the electrons' response and force constants. A repeat uses VASP. Our own scripts take slopes where VASP gives only forces or Berry phases, impose symmetry and sum rules, find the modes, and apply Gonze and Lee's formulas.", "caveats": ["In our tests on other crystals, without a U, PBEsol's electronic permittivity was typically 10% above measurement, and more at narrow gaps."]}, "notes": ["Our DFT code calculated the response to a field and the vibrations at Γ by perturbation theory in PBEsol+U, for the relaxed crystal, in its magnetic order."], "structure": {"cell": {"a": 4.57, "b": 5.647, "c": 4.893, "beta": 89.77}, "sites": [["Ni", "2e", 0, 0.1566, 0.25], ["W", "2f", 0.5, 0.6803, 0.25], ["O", "4g", 0.241, 0.1213, 0.5948], ["O", "4g", 0.2784, 0.3914, 0.0694]], "relaxed_in": "r²SCAN+D4", "starting_structure": "a measured one from the Crystallography Open Database"}, "values": {"electronic_permittivity": 5.44, "static_permittivity": 15.3, "refractive_index": 2.332, "birefringence": 0.145, "lowest_optical_vibration_at_Γ_in_cm⁻¹": 101, "highest_vibration_at_Γ_without_the_longitudinal_shift_in_cm⁻¹": 880, "highest_vibration_at_Γ_with_the_longitudinal_shift_in_cm⁻¹": 885}, "notes_on_the_results": {"notes": ["Perturbation theory here doesn't take r²SCAN+D4 with spin, so the crystal was relaxed again in PBEsol+U, with a U of 6.2 eV on Ni and 6.2 eV on W. Its cell is then 1.9% larger, and its gap on the k-mesh is 3.08 eV. In our tests on other crystals, without a U, PBEsol's electronic permittivity was typically 10% above measurement, and more at narrow gaps.", "Electronic permittivity ε∞, with the ions held: 5.21 along b, and from 5.22 to 5.89 in the plane of a and c, with a mean of 5.44. Well below the gap and above the vibrations, the mean gives a refractive index of 2.332, and the birefringence is 0.145.", "Born charges in e, as means over directions: Ni +2.64 (principal values +2.34, +2.51 and +3.08), W +6.53 (principal values +5.37, +6.27 and +7.96), O1 −2.21 (principal values −4.24, −1.46 and −0.93), O2 −2.38 (principal values −3.81, −2.36 and −0.97).", "Static permittivity, with the ions free and the cell held: 12.7 along b, and from 12.4 to 20.7 in the plane of a and c, with a mean of 15.3. Of the 9.82 that the ions add to the mean, 1.66 comes from the vibration at 261 cm⁻¹ (kinetic energy 58% O, 30% Ni and 12% W), 1.45 from that at 311 cm⁻¹ (68% O and 30% Ni) and 1.20 from that at 542 cm⁻¹ (89% O and 11% W). The lowest vibration that adds 0.1 or more is at 180 cm⁻¹ (50% Ni, 27% O and 23% W), and adds 0.25. The polar vibrations' mean frequency, weighted by what each adds and taken over inverse squares, is 303 cm⁻¹.", "Optical vibrations at Γ, without the longitudinal shift, run from 101 to 880 cm⁻¹, and number 33. The lowest one's kinetic energy is 88% W, and the highest one's 97% O. With the field that a long polar wave brings, the highest frequency in any direction is 885 cm⁻¹."]}, "run_times": {"this_calculation": ["Our DFT code, PBEsol+U single point (24 atoms, 36 k-points, spin-polarised): 16 s on 4 vCPUs (Intel Xeon).", "Our DFT code, PBEsol+U single point (24 atoms, 150 k-points, spin-polarised): 76 s on 16 vCPUs (Intel Xeon).", "Our DFT code, PBEsol+U relaxation (24 atoms, 36 k-points, spin-polarised, 6 steps): 99 s on 16 vCPUs (Intel Xeon).", "Our DFT code, PBEsol+U single point with band energies, 3 runs (24 atoms, 150 k-points, spin-polarised): from 19 s (bands at 10 k-points) to 2.1 min (bands at 93 k-points) on 16 vCPUs (Intel Xeon), summing to 3.3 min.", "Our DFT code, PBEsol+U DFPT Γ-point phonons, permittivity and Born charges with their ground state (24 atoms, 36 k-points, 144-point k-mesh for the field's response in a reduced basis, spin-polarised): 38 min on 16 vCPUs (AMD EPYC).", "Together these used 12 vCPU-hours."]}}